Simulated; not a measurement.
{"formula": "LaPdZn2In", "space_group": "Imm2", "property": "optical response and colour of a metal", "method": {"name": "r²SCAN", "program": "dft", "known_error": "In our tests on 21 metals, its reflectance near 633 nm missed the measured one by 4 percentage points in the median, but by 19 to 28 in copper, TiN and AuAl₂, and in an earlier test by 38 in VN."}, "notes": ["The spectrum is that of independent particles, without local fields or spin–orbit coupling. The free electrons' damping isn't calculated, but taken as 0.1 eV. The transitions between bands are smeared by 0.1 eV, and their lifetimes, which would smooth peaks and dips, are left out.", "A reflectance is a flat surface's at normal incidence, and the colour is that of its mirror reflection in daylight. They and ε are means over polarisations. The film is free-standing and has that mean ε, and the sunlight is AM1.5G. The sphere is far smaller than the wavelength, and a value for a range is a mean over photon energy. The dip is the lowest clear local minimum from 390 to 750 nm, and its place is only rough.", "r²SCAN misplaces the f levels of La, so the transitions from or to them are unreliable.", "The lowest plasmon is taken as the first energy at which ε₁ rises through zero with an ε₂ under 2, or under 5 if that zero is sharp. The strongest peak of energy loss can lie far higher. Over 8 eV ε₁ often grazes zero, so the plasmon can be many eV wide, and another zero could have counted. Its energy hasn't been tested against measurement."], "structure": {"cell": {"a": 4.293, "b": 4.2, "c": 11.694}, "sites": [["La", "2a", 0, 0, 0], ["Pd", "2a", 0, 0, 0.3966], ["Zn", "2a", 0, 0, 0.6122], ["Zn", "2b", 0, 0.5, 0.7553], ["In", "2b", 0, 0.5, 0.2514]], "relaxed_in": "r²SCAN", "starting_structure": "a calculated one from the Alexandria database"}, "values": {"unscreened_plasma_energy_of_free_electrons_eV": 5.29, "least_unscreened_plasma_energy_over_polarisations_eV": 4.49, "polarisation_of_plasmon_and_onset": "along b", "lowest_plasmon_eV": 11.81, "interband_onset_eV": null, "reflectance_percent": {"450 nm": 48, "550 nm": 57, "633 nm": 54, "650 nm": 55}, "permittivity_at_633_nm": {"ε1": -4.0, "ε2": 12}, "dip_in_reflectance": {"wavelength_nm": 430, "reflectance_percent": 44}, "interband_ε2": {"0.5 eV": 91, "0.75 eV": 49, "1 eV": 36, "1.25 eV": 25, "1.5 eV": 15, "2 eV": 12, "3 eV": 10, "5 eV": 6.2}, "plasmonic_quality_−ε1/ε2_at_633_nm": 0.32, "colour_CIELAB": {"L*": 79, "a*": -5, "b*": 7, "C*": 8}, "sunlight_absorbed_by_an_opaque_piece_percent": 34, "daylight_through_a_10_nm_film_percent": 31, "width_of_hyperbolic_range_eV": 0.0, "absorption_of_a_small_sphere_in_water_um2_per_um3": {"400 to 700 nm": 22, "700 to 1350 nm": 5.4}, "mean_interband_ε2_from_800_to_2500_nm": 39}, "ground_state": {"method": "r²SCAN", "program": "dft", "energy_above_hull_meV_per_atom": 66, "magnetic_order": "none"}, "notes_on_the_results": {"notes": ["The free electrons' plasma energy is 5.29 eV (5.3 along a, 5.9 along b and 4.5 along c). The plasmon is given for light polarised along b, where the crystal conducts best. With the transitions between bands, the lowest plasmon lies at 11.81 eV, where that polarisation's ε₁ rises through zero and ε₂, with the free electrons' part, is 0.81.", "Up to 8 eV, the mean ε₂ of the transitions between bands has local peaks of 14 at 2.2 eV and 12 at 3.6 eV. For light polarised along b, the ε₂ of the transitions between bands is already over 1 at 0.3 eV, the lowest energy that is looked at, so no onset is given. A clear window, in which it stays under 1 just above the plasmon, is looked for only where the plasmon lies under 5 eV.", "At 633 nm, by axis, ε is −6.7 + 13i along a, −8.4 + 12i along b and 3.1 + 12i along c. Depending on the polarisation, it reflects 59% along a, 63% along b and 41% along c, a contrast of 22 points.", "The absorption of a small sphere of it in water has no strong, clear peak between 0.5 and 5 eV, but rises to 83 μm² per μm³ by 5 eV. The sphere's plasmon needs ε₁ near −3.5 and a small ε₂.", "From 2.82 eV to 3.69 eV, ε₁ is negative for one polarisation and positive for another, and that is the widest of several such stretches. But to count as hyperbolic it has to be larger in size than ε₂ in both, and no such range is 0.05 eV wide. Within that stretch it comes nearest at 3.37 eV, where ε is −3.9 + 11i along a, −1.7 + 8.8i along b and 4.0 + 12i along c."]}, "run_times": {"this_property": ["r²SCAN single point with independent-particle optics (5 atoms, 576 k-points, 83 bands, k·p interpolation between the k-points): 50 s on 4 vCPUs (AMD EPYC)."]}}